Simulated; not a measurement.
{"formula": "K4Ce3BiSe8", "space_group": "R-3m", "property": "relaxed structure and formation energy", "method": {"name": "r²SCAN+rVV10", "program": "dft"}, "notes": ["A learned potential took the relaxation's first steps, and DFT finished it. No distortion of lower symmetry was looked for, except any that an order of spins or orbitals brings, so the crystal may be unstable against one.", "The hull is built from a list of measured and predicted phases of these elements, in the same method. Most of those were relaxed by a learned potential and then loosely by DFT, which in a few left the potential's cell as it was.", "Without spin–orbit coupling, which lowers free atoms of Tl, Pb, Bi and Po, the cohesive energy is too high.", "A label such as K1 counts that element's sites, in the structure's order.", "The formation energy is relative to bcc K, fcc Ce, rhombohedral Bi and trigonal Se.", "Our list of phases has no other structure of this formula, so none was compared.", "r²SCAN leaves the 4f electron of trivalent Ce at the Fermi level, which can make an insulator a metal. A partly filled 4f shell has several states in r²SCAN, and a calculation can end in one that is up to 0.1 eV per atom above the lowest.", "r²SCAN+rVV10 can choose the wrong magnetic order, or give one to a crystal that really has none.", "The moment on Ce is the spin alone, without the orbital moment, which opposes the spin and is usually larger."], "caution": "Some of these results are doubtful; see the notes after them.", "structure": {"cell": {"a": 8.686, "c": 22.659}, "sites": [["K", "3a", 0, 0, 0], ["K", "9e", 0.5, 0, 0], ["Ce", "9d", 0.5, 0, 0.5], ["Bi", "3b", 0, 0, 0.5], ["Se", "6c", 0, 0, 0.2381], ["Se", "18h", 0.1677, 0.8323, 0.0952]], "relaxed_in": "r²SCAN+rVV10", "before_relaxation": {"source": "a calculated one from the Alexandria database", "space_group": "R-3m", "cell": {"a": 8.748, "c": 23.017}, "sites": [["K", "3a", 0, 0, 0], ["K", "9e", 0.5, 0, 0], ["Ce", "9d", 0.5, 0, 0.5], ["Bi", "3b", 0, 0, 0.5], ["Se", "6c", 0, 0, 0.2365], ["Se", "18h", 0.1666, 0.8334, 0.0965]]}}, "values": {"formation_energy_eV_per_atom": -1.752, "energy_above_hull_meV_per_atom": 1, "cohesive_energy_eV_per_atom": 4.31, "band_gap_eV": 0.92, "density_g_per_cm3": 4.77, "volume_Å3_per_atom": 30.84, "magnetic_order": "ferrimagnetic", "kind_of_order_is_decided_in_this_method": false, "net_moment_μB_per_formula_unit": 1.0, "dimensions_of_bonding": 3, "is_polar": false, "nearest_neighbours_Å": {"Bi–Se": 2.97, "Ce–Se": 2.98, "K–Se": 3.3}, "neighbours": {"K1": "6 Se at 3.32 Å [KSe₆ octahedron, angles 82 to 98°]", "K2": "6 Se (4 at 3.30 and 2 at 3.31 Å) [KSe₆ octahedron, angles 82 to 98°]", "Ce": "6 Se (2 at 2.98 and 4 at 2.99 Å) [CeSe₆ octahedron, angles 86 to 94°]", "Bi": "6 Se at 2.97 Å [BiSe₆ octahedron, angles 87 to 93°]", "Se1": "3 Ce at 2.98 Å and 3 K at 3.31 Å", "Se2": "1 Bi at 2.97 Å, 2 Ce at 2.99 Å and 3 K (2 at 3.30 and 1 at 3.32 Å)"}, "lowest_mixture_of_other_formulas": [{"formula": "KCeSe2", "space_group": "R-3m", "share_of_atoms": 0.75, "formation_energy_eV_per_atom": -2.028, "structure_is_by_analogy": true}, {"formula": "KBiSe2", "space_group": "R-3m", "share_of_atoms": 0.25, "formation_energy_eV_per_atom": -0.928}], "energy_above_that_mixture_meV_per_atom": 1}, "notes_on_the_results": {"notes": ["Through its 6 Se, Ce shares edges with 4 Ce and 2 Bi. Through its 6 Se, Bi shares edges with 6 Ce. That count leaves out K.", "The magnetic order is undecided, since the lowest states are too close to rank with confidence.", "Whether the band gap is direct is left open, since the calculated cell is nearly 4 copies of a smaller one, whose bands it folds together. The calculation leaves out spin–orbit coupling, which may narrow or close its gap. In our tests on 266 insulators with bismuth, it took 0.45 eV off the gap in the median, and up to 1.7.", "Its bands and formation energy have no values with spin–orbit coupling, since the further runs for that didn't find the crystal's gap again, even without the coupling. In r²SCAN+rVV10 their gaps are 0.65 eV with it and 0.83 eV without it, on their own k-mesh.", "Beside the open 4f shell of trivalent Ce, the gap in r²SCAN+rVV10 usually opens at the 4f levels, and one of this size was typically a third of HSE06's in our tests."], "on_the_method": {"known_error": "On compounds with a large volume per atom in our tests, it missed measured formation enthalpies by 0.06 eV per atom and volumes by 1.7% on average. Its competing phases and elements may have used any of our builds. Put on one zero, their energies agreed within 0.13 meV per atom in nine of ten, but about one magnetic run in fifty ended in another state."}}, "run_times": {"relaxation_and_ground_state": ["The learned potential PET-MAD, first guess at the structure, which DFT may not use (16 atoms): 11 s on 4 vCPUs (AMD EPYC).", "r²SCAN+rVV10 single point (16 atoms, 25 k-points, spin-polarised): 4.0 min on 4 vCPUs (Intel Xeon).", "r²SCAN+rVV10 single point, 10 runs (spin-polarised): from 36 s (16 atoms, 50 k-points, light settings) to 13 min (32 atoms, 54 k-points) on 16 vCPUs, summing to 40 min.", "r²SCAN+rVV10 single point (64 atoms, 16 k-points, spin-polarised, light settings): 16 min on 32 vCPUs (Intel Xeon).", "r²SCAN+rVV10 relaxation (16 atoms, 50 k-points, spin-polarised, 5 steps): 2.7 min on 16 vCPUs (Intel Xeon).", "r²SCAN+rVV10 single point (16 atoms, 50 k-points, light settings): 20 s on 4 vCPUs (Intel Xeon).", "r²SCAN+rVV10 single point with band energies, 3 runs (16 atoms, spin-polarised): from 1.7 min (3×3×3 k-mesh, bands at 14 k-points) to 9.4 min (108 k-points, bands at 71 k-points) on 16 vCPUs, summing to 19 min.", "r²SCAN+rVV10+SOC single point with band energies, 2 runs (16 atoms, 3×3×3 k-mesh): 8.2 min (bands at 14 k-points) and 30 min (with a search for the band edges over many further k-points) on 16 vCPUs (Intel Xeon).", "Together these used 35 vCPU-hours."]}}